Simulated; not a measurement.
{"formula": "SrHg2Br6", "space_group": "C2/m", "property": "effective masses", "method": {"name": "r²SCAN+rVV10 without spin–orbit coupling or phonons, as the bare bands' conductivity masses, averaged over each edge's carriers at 300 K", "program": "The DFT code and BoltzTraP2 26.3.1", "known_error": "In our tests against HSE06 with spin–orbit coupling, r²SCAN's mean masses were 8% off for the electrons of 12 semiconductors and 13% off for the holes of nine, which were mostly too light."}, "notes": ["The layers lie in the ab plane.", "A carrier's mass is the harmonic mean over directions.", "The distance to the next band is the least at one k-point, among the states within 0.1 eV of the edge.", "Spin–orbit coupling on its heavy atoms can change the masses markedly.", "Coordinates of k are in the reciprocal axes of the conventional cell.", "The remaining notes are on the crystal's structure and ground state.", "The gap of a halide in r²SCAN+rVV10 is typically 25 to 35% too narrow, by our tests."], "caution": "The crystal's structure or ground state is in some doubt; see the notes after the results.", "structure": {"cell": {"a": 14.525, "b": 4.486, "c": 10.029, "beta": 116.62}, "sites": [["Sr", "2a", 0, 0, 0], ["Hg", "4i", 0.1673, 0, 0.7143], ["Br", "4i", 0.0168, 0, 0.3173], ["Br", "4i", 0.2729, 0, 0.3712], ["Br", "4i", 0.3507, 0, 0.9805]], "relaxed_in": "r²SCAN+rVV10", "starting_structure": "a calculated one from the Alexandria database"}, "values": {"electron_mass_mₑ": 0.3, "electron_masses_by_direction_mₑ": {"at 7° from the normal to the ab plane": 0.47, "across that direction": 0.26}, "electron_mass_within_layers_mₑ": 0.26, "electron_density_of_states_mass_mₑ": 0.3, "effective_density_of_conduction_states_at_300_K_per_cm3": 4.2e+18, "conduction_bottom_at": "Γ", "distance_to_the_next_conduction_band_eV": 0.89, "hole_mass_mₑ": 0.84, "hole_masses_by_direction_mₑ": {"along a": 0.46, "along b": 1.1, "normal to the ab plane": 2.1}, "hole_mass_within_layers_mₑ": 0.65, "hole_density_of_states_mass_mₑ": 0.98, "effective_density_of_valence_states_at_300_K_per_cm3": 2.4e+19, "valence_top_at": "zone-boundary point k = (0, 0, 0.5)", "distance_to_the_next_valence_band_eV": 0.27}, "ground_state": {"method": "r²SCAN+rVV10", "program": "dft", "energy_above_hull_meV_per_atom": 62, "magnetic_order": "none"}, "notes_on_the_results": {"notes": ["The remaining notes are on the crystal's structure and ground state.", "The crystal's relaxation moved far from the starting structure."]}, "run_times": {"this_property": ["r²SCAN+rVV10 single point with band energies, 6 runs (9 atoms, 36 k-points): from 8 s (bands at 55 k-points) to 19 s (bands at 320 k-points) on 16 vCPUs, summing to 72 s.", "BoltzTraP2, band interpolation and Boltzmann transport (9 atoms, 5 bands, 448 irreducible k-points): 19 s on 4 vCPUs (AMD EPYC).", "Together these used 20 vCPU-minutes."]}}